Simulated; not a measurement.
{"formula": "SrP5", "space_group": "P2_1", "property": "Bader charges", "method": {"name": "r²SCAN, with Bader's analysis of the density", "program": "our DFT code", "known_error": "In our tests on over 100 crystals, our DFT code's and VASP's mean charges of an element differed by 0.01 e in the median, and by about 0.3 e at most, in perchlorates, where our DFT code's match a calculation with all the electrons."}, "notes": ["Sites are numbered by element in the order of the structure's list, and are given only where an element's atoms differ by 0.05 e or more.", "A Bader charge is not an oxidation state: in a salt it's usually smaller, and in an alloy it also counts how the atoms share the space.", "Our own script averages the atoms' charges, and gives any maximum of the density on a bond between two like atoms of a non-metal or metalloid to those atoms."], "structure": {"cell": {"a": 5.68, "b": 16.725, "c": 6.023, "beta": 103.34}, "sites": [["Sr", "2a", 0.0559, 0, -0.0093], ["Sr", "2a", 0.4009, 0.77, 0.9748], ["P", "2a", 0.1009, 0.1333, 0.3414], ["P", "2a", 0.1502, 0.8582, 0.3345], ["P", "2a", 0.1598, 0.2574, 0.2699], ["P", "2a", 0.1969, 0.3227, 0.5922], ["P", "2a", 0.2855, 0.623, 0.6565], ["P", "2a", 0.2958, 0.4384, 0.4621], ["P", "2a", 0.322, 0.6253, 0.2986], ["P", "2a", 0.3214, 0.0797, 0.664], ["P", "2a", 0.3433, 0.9266, 0.6233], ["P", "2a", 0.3812, 0.5024, 0.7855]], "relaxed_in": "r²SCAN", "starting_structure": "a calculated one from the Open Quantum Materials Database"}, "values": {"mean_charges_e": {"Sr": 1.49, "P": -0.3}, "charges_of_unlike_sites_e": {"P1": -0.24, "P2": -0.47, "P3": -0.45, "P4": -0.16, "P5": -0.18, "P6": -0.14, "P7": -0.36, "P8": -0.24, "P9": -0.32, "P10": -0.43}, "mean_basin_volumes_Å3": {"Sr": 19.7, "P": 23.9}}, "ground_state": {"method": "r²SCAN", "program": "our DFT code", "energy_above_hull_meV_per_atom": 55, "magnetic_order": "none"}, "notes_on_the_results": {"notes": ["The remaining notes are on the crystal's structure and ground state.", "At its size, the gap in r²SCAN is typically 20 to 40% too narrow, by our tests, and can be under half the real one."]}, "run_times": {"this_property": ["Our DFT code, r²SCAN single point with Bader charges (24 atoms, 80 k-points): 25 s on 16 vCPUs (AMD EPYC)."]}}